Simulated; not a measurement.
{"formula": "Ba2EuAlO5", "space_group": "P2_1", "property": "Bader charges", "method": {"name": "r²SCAN, with Bader's analysis of the density", "program": "our DFT code", "known_error": "In our tests on over 100 crystals, our DFT code's and VASP's mean charges of an element differed by 0.01 e in the median, and by about 0.3 e at most, in perchlorates, where our DFT code's match a calculation with all the electrons."}, "notes": ["Sites are numbered by element in the order of the structure's list, and are given only where an element's atoms differ by 0.05 e or more.", "A Bader charge is not an oxidation state: in a salt it's usually smaller, and in an alloy it also counts how the atoms share the space.", "Our own script averages the atoms' charges, and gives any maximum of the density on a bond between two like atoms of a non-metal or metalloid to those atoms.", "The remaining notes are on the crystal's structure and ground state.", "r²SCAN puts Eu's filled 4f levels too high, which narrows the gap of a compound of divalent Eu or closes it, and its volume can be 5% too small. It also binds trivalent Eu too weakly, by about 0.6 eV for each Eu atom beyond its usual error, in our test against measurement.", "Beside the open 4f shell of trivalent Ce, Eu or Yb, the gap in r²SCAN usually opens at the 4f levels, and was 4 to 8 times too narrow in our tests on five oxides.", "r²SCAN can choose the wrong magnetic order, or give one to a crystal that really has none."], "caution": "The crystal's structure or ground state is in some doubt; see the notes after the results.", "values": {"mean_charges_e": {"Ba": 1.56, "Eu": 2.02, "Al": 2.54, "O": -1.53}, "charges_of_unlike_sites_e": {"O1": -1.57, "O2": -1.6, "O3": -1.57, "O4": -1.57, "O5": -1.36}, "mean_basin_volumes_Å3": {"Ba": 24.1, "Eu": 14.8, "Al": 3.6, "O": 16.1}}, "structure": {"cell": {"a": 7.279, "b": 6.063, "c": 7.483, "beta": 117.06}, "sites": [["Ba", "2a", 0.1267, 0.0003, 0.3912], ["Ba", "2a", 0.3239, 0.5, 0.1365], ["Eu", "2a", 0.3984, 0.5007, 0.6529], ["Al", "2a", 0.1655, 0.9962, 0.8409], ["O", "2a", 0.0982, 0.5064, 0.3358], ["O", "2a", 0.2269, 0.0083, 0.0968], ["O", "2a", 0.2582, 0.7466, 0.7884], ["O", "2a", 0.2804, 0.2215, 0.7783], ["O", "2a", 0.4949, 0.7638, 0.5055]], "relaxed_in": "r²SCAN", "starting_structure": "a guess, made by putting other elements into another crystal's structure, and relaxing or resizing it with learned potentials"}, "ground_state": {"method": "r²SCAN", "program": "our DFT code", "energy_above_hull_meV_per_atom": 0, "magnetic_order": "ferromagnetic", "kind_of_order_is_decided_in_this_method": false}, "notes_on_the_results": {"notes": ["The remaining notes are on the crystal's structure and ground state.", "Its Eu has a moment of about 6 μB, which marks it as trivalent, or nearly so. The real trivalent ion has no moment in its ground state, since its orbital moment, which is left out here, cancels its spin. r²SCAN also puts its one empty majority-spin 4f level at or just above the Fermi level, which closes any real gap or makes it far too narrow.", "The magnetic order is undecided, since the lowest states are too close to rank with confidence."]}, "run_times": {"this_property": ["Our DFT code, r²SCAN single point with Bader charges (18 atoms, 192 k-points, spin-polarised): 3.9 min on 16 vCPUs (Intel Xeon)."]}}